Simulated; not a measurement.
{"formula": "Cu2In2Te3S", "space_group": "C2", "property": "point defect", "of": {"defect": "F on Te's site", "site": ["Te", "2a", 0, 0.759, 0]}, "method": {"name": "HSE06 supercell at one k-point, with the atoms held where r²SCAN+rVV10 left them after a search in PBEsol, and corrected for its size", "program": "VASP 6.6.1, with our DFT code for the band gap and the permittivities, and pydefect 0.10.1 for the correction", "known_error": "Twenty donors' levels were 0.13 eV from measured ones on average, but the eight deeper than 0.1 eV were 0.3 off and the worst 1.2."}, "notes": ["Charges from +1 to −1 were calculated, in a supercell of 48 atoms whose images lie 11.3 Å apart. There, at one mean-value k-point, away from Γ, VASP relaxed ten defect structures with PBEsol, and then, with r²SCAN+rVV10, the best at each charge that the defect held. A relaxation stops, often at its first step in the second functional, once it is predicted to gain under 4 meV more in the first or 8 meV in the second, and that gain is counted. One that runs out of steps may have up to 50 meV left. The size correction (after Kumagai and Oba) uses a static permittivity of 12.5 to 13.7 by axis, from our DFT code's perturbation theory with r²SCAN. That functional gives this crystal a direct gap of only 0.45 eV, so the permittivity is a rough one, from a coarse k-mesh that avoids the points of high symmetry. Of two sites it is on the one that is lowest at a charge of +1, by 0.12 eV in PBEsol. Its other charges were started only there, and on another site its levels may differ.", "Only the nearest neighbours are listed, so longer bonds may be left out.", "The remaining notes are on the crystal's structure and ground state.", "r²SCAN+rVV10 puts Cu's and Ag's filled d levels too high, so such a compound's gap is typically 0.6 to 1.1 eV too narrow, and can close.", "With spin–orbit coupling a gap in r²SCAN+rVV10 is usually too narrow, so it needn't be nearer the real one than the gap without."], "structure": {"cell": {"a": 13.473, "b": 6.014, "c": 6.04, "beta": 116.6}, "sites": [["Cu", "4c", 0.1131, 0, 0.8351], ["In", "4c", 0.1203, 0.4564, 0.3844], ["Te", "2a", 0, 0.759, 0], ["Te", "4c", 0.2492, 0.7257, 0.7884], ["S", "2b", 0, 0.2036, 0.5]], "relaxed_in": "r²SCAN+rVV10", "starting_structure": "a calculated one from the Open Quantum Materials Database"}, "values": {"host_band_gap_eV": 0.99, "stable_charges": [1, -1], "transition_levels": [{"charges": "+1/-1", "above_valence_band_eV": 0.81, "below_conduction_band_eV": 0.18}]}, "ground_state": {"method": "r²SCAN+rVV10", "program": "our DFT code", "energy_above_hull_meV_per_atom": 20, "magnetic_order": "none"}, "notes_on_the_results": {"notes": ["VASP then ran HSE06 on four of the defect's structures and on the perfect cell, with the atoms held. Those are the states that were stable in r²SCAN or might become so, and the hybrid hasn't tested any other charge. The valence-band top is the perfect cell's highest level, moved by r²SCAN's step from its k-point to the true top, and the gap of 1.0 eV is HSE06's by our DFT code. These values leave out spin–orbit coupling, which narrows the ground state's gap by 0.12 eV.", "As the Fermi level rises through the gap, the defect's charge goes from +1 to −1. (+1/−1) lies 0.81 eV above the valence-band top and 0.18 eV below the conduction-band bottom. It takes more than one electron at once (negative U), and there the charge 0 lies 0.17 eV higher by a hydrogen-like estimate.", "Counting from the valence-band top, the study from r²SCAN+rVV10's energies, in the same gap, has (+1/−1) at 0.69 eV.", "At a charge of +1, it has 2 In at 2.18 Å, where Te had 2 Cu at 2.60 Å and 2 In at 2.82 Å (of which 2 Cu are now 4.01 Å away), and lies 1.3 Å off the site. At a charge of −1, it has 1 Cu at 2.08 Å and 1 In at 2.14 Å, where Te had 2 Cu at 2.60 Å and 2 In at 2.82 Å (of which 1 Cu is now 3.77 Å away and 1 In is now 3.09 Å away), and lies 1.1 Å off the site, and 2 In atoms have moved 0.7 Å towards the defect's site."]}, "run_times": {"this_property": ["Our DFT code, r²SCAN single point, 2 runs (8 atoms): 14 s (50 k-points) and 20 s (200 k-points) on 4 vCPUs.", "Our DFT code, r²SCAN single point with band energies, 3 runs (8 atoms): from 10 s (5×5×5 k-mesh, bands at 4 k-points) to 40 s (96 k-points, bands at 194 k-points) on 4 vCPUs, summing to 67 s.", "Our DFT code, HSE06 single point with band energies (8 atoms, 75 k-points, bands at 1 k-point): 2.0 min on 16 vCPUs (Intel Xeon).", "Our DFT code, HSE06 single point (8 atoms, 75 k-points): 62 s on 16 vCPUs (AMD EPYC).", "Our DFT code, r²SCAN DFPT permittivity and Born charges with their ground state (8 atoms, 48 k-points): 6.6 min on 4 vCPUs (AMD EPYC 9R45).", "Our DFT code, r²SCAN DFPT Γ-point phonons with their ground state (8 atoms, 48 k-points): 29 min on 4 vCPUs (AMD EPYC 9R45).", "pydefect, finite-size charge corrections, 14 runs: 2 to 3 s each on 4 vCPUs (AMD EPYC), summing to 33 s.", "Its runs, timed or not, include those on the perfect crystal, and the semilocal search for the defect's structures."]}}